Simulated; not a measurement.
{"formula": "Ba2PdAu3", "space_group": "Pmm2", "property": "optical response and colour of a metal", "method": {"name": "r²SCAN", "program": "dft", "known_error": "In our tests on 21 metals, its reflectance near 633 nm missed the measured one by 4 percentage points in the median, but by 19 to 28 in copper, TiN and AuAl₂, and in an earlier test by 38 in VN."}, "notes": ["The spectrum is that of independent particles, without local fields or spin–orbit coupling. The free electrons' damping isn't calculated, but taken as 0.1 eV. The transitions between bands are smeared by 0.1 eV, and their lifetimes, which would smooth peaks and dips, are left out.", "A reflectance is a flat surface's at normal incidence, and the colour is that of its mirror reflection in daylight. They and ε are means over polarisations. The film is free-standing and has that mean ε, and the sunlight is AM1.5G. The sphere is far smaller than the wavelength, and a value for a range is a mean over photon energy.", "r²SCAN puts the filled d bands of Au too high, so any transitions from them begin too low, in a true metal by some tenths of an eV.", "The lowest plasmon is taken as the first energy at which ε₁ rises through zero with an ε₂ under 2, or under 5 if that zero is sharp. The strongest peak of energy loss can lie far higher."], "structure": {"cell": {"a": 4.277, "b": 4.748, "c": 8.238}, "sites": [["Ba", "1a", 0, 0, 0], ["Ba", "1b", 0, 0.5, 0.4864], ["Pd", "1c", 0.5, 0, 0.3224], ["Au", "1c", 0.5, 0, 0.6503], ["Au", "1d", 0.5, 0.5, 0.1657], ["Au", "1d", 0.5, 0.5, 0.8271]], "relaxed_in": "r²SCAN", "starting_structure": "a calculated one from the Alexandria database"}, "values": {"unscreened_plasma_energy_of_free_electrons_eV": 3.46, "least_unscreened_plasma_energy_over_polarisations_eV": 2.87, "polarisation_of_plasmon_and_onset": "along b", "lowest_plasmon_eV": 7.67, "interband_onset_eV": null, "reflectance_percent": {"450 nm": 37, "550 nm": 39, "633 nm": 41, "650 nm": 42}, "permittivity_at_633_nm": {"ε1": 2.0, "ε2": 11}, "interband_ε2": {"0.5 eV": 30, "0.75 eV": 13, "1 eV": 9.0, "1.25 eV": 12, "1.5 eV": 13, "2 eV": 11, "3 eV": 9.7, "5 eV": 5.1}, "colour_CIELAB": {"L*": 69, "a*": 1, "b*": 2, "C*": 3}, "sunlight_absorbed_by_an_opaque_piece_percent": 56, "daylight_through_a_10_nm_film_percent": 41, "width_of_hyperbolic_range_eV": 0.0, "absorption_of_a_small_sphere_in_water_um2_per_um3": {"400 to 700 nm": 18, "700 to 1350 nm": 8.3}, "mean_interband_ε2_from_800_to_2500_nm": 13}, "ground_state": {"method": "r²SCAN", "program": "dft", "energy_above_hull_meV_per_atom": 18, "magnetic_order": "none"}, "notes_on_the_results": {"notes": ["The free electrons' plasma energy is 3.46 eV (2.9 along a, 4.1 along b and 3.3 along c). The plasmon is given for light polarised along b, where the crystal conducts best. That polarisation's ε₁ first rises through zero at 1.06 eV, but with an ε₂ of 12 that is too damped to count as a plasmon. The lowest zero that is sharp, or has little loss, is the plasmon at 7.67 eV. By axis, the lowest plasmons are: none under 8 eV (a zero at 0.93 eV is too damped) along a, 7.67 eV (a zero at 1.06 eV is too damped) along b and 7.46 eV (a zero at 1.10 eV is too damped) along c.", "Up to 8 eV, the mean ε₂ of the transitions between bands has a local peak of 13 at 1.6 eV. For light polarised along b, the ε₂ of the transitions between bands is already over 1 at 0.3 eV, the lowest energy that is looked at, so no onset is given. A clear window, in which it stays under 1 just above the plasmon, is looked for only where the plasmon lies under 5 eV.", "At 633 nm, by axis, ε is 7.4 + 5.8i along a, −0.52 + 16i along b and −0.76 + 11i along c. Depending on the polarisation, it reflects 28% along a, 50% along b and 46% along c, a contrast of 22 points.", "Between 0.5 and 5 eV, a small sphere of it in water absorbs with its most prominent peak at 0.99 eV, where its cross-section for each volume is 9.2 μm² per μm³ and ε is 1.2 + 4.9i for the polarisation that absorbs most. By 5 eV that cross-section has risen further, to 77. The sphere's plasmon needs ε₁ near −3.5 and a small ε₂.", "From 2.95 eV to 6.52 eV, ε₁ is negative for one polarisation and positive for another, and that is the widest of several such stretches. But to count as hyperbolic it has to be larger in size than ε₂ in both, and no such range is 0.05 eV wide. Within that stretch it comes nearest at 4.32 eV, where ε is 4.1 + 6.6i along a, −2.0 + 5.9i along b and −2.0 + 5.4i along c."]}, "run_times": {"this_property": ["r²SCAN single point with independent-particle optics (6 atoms, 392 k-points, 196-point k-mesh for the optics, 110 bands, k·p interpolation between the k-points): 72 s on 4 vCPUs (AMD EPYC)."]}}